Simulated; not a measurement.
{"formula": "BaMoON2", "space_group": "C222_1", "property": "Seebeck coefficient against doping and temperature", "of": {"carriers": "holes"}, "method": {"name": "Boltzmann equation at a constant relaxation time, on r²SCAN's bands with spin–orbit coupling", "program": "The DFT code and BoltzTraP2 26.3.1", "known_error": "In our only tests with gaps over 1 eV in r²SCAN, on three oxides and TiCoSb, whose gaps reach 2.2 eV, it fell short of all 14 measured coefficients, typically by a third. Our checks add no k-points between the lines that a note describes, so a value can occasionally be off by several times what they show, above all where many bands cross near an edge, as in a supercell."}, "notes": ["Each mass is that of one parabolic band with as many holes and the same conductivity or Seebeck coefficient. Those are of the holes alone, and count the undoped crystal's own among them.", "The values without an axis are for grains of all orientations side by side.", "While one sign of carrier conducts, the coefficient depends on how the relaxation time changes with energy, and not on its length. The second set of values has scattering in proportion to the density of states, which in doped crystals missed measurements by more, nearly always falling short, and sometimes had the wrong sign.", "Doping only moves the Fermi level in the static crystal's bands, which is crude at 10²¹ per cm³. Phonon drag and polarons are left out, and whether the crystal can be so doped or so heated isn't calculated.", "The remaining notes are on the crystal's structure and ground state.", "The gap in r²SCAN is typically 20 to 30% too narrow, by our tests."], "caution": "Some of these results are doubtful; see the notes after them.", "values": {"net_doping_per_cm3": [1e+18, 1e+19, 1e+20, 1e+21], "seebeck_coefficient_microvolt_per_K": {"300 K": [582, 387, 223, 132], "600 K": [754, 556, 362, 188], "900 K": [591, 609, 414, 223]}, "seebeck_coefficient_with_scattering_by_density_of_states_microvolt_per_K": {"300 K": [475, 279, 97, -13], "600 K": [619, 421, 227, 69], "900 K": [218, 496, 308, 132]}, "seebeck_coefficient_by_axis_microvolt_per_K": {"a": {"300 K": [561, 366, 200, 127], "600 K": [744, 547, 354, 188], "900 K": [628, 614, 419, 232]}, "b": {"300 K": [606, 412, 249, 142], "600 K": [770, 572, 377, 196], "900 K": [579, 614, 419, 224]}, "c": {"300 K": [561, 366, 198, null], "600 K": [719, 522, 328, null], "900 K": [null, null, null, null]}}, "conductivity_over_relaxation_time_1e18_per_ohm_m_s": {"300 K": [0.014, 0.14, 1.2, 7.5], "600 K": [0.0073, 0.073, 0.71, 6.0], "900 K": [0.0064, 0.054, 0.54, 4.9]}, "conductivity_over_relaxation_time_by_axis_1e18_per_ohm_m_s": {"a": {"300 K": [0.014, 0.14, 1.1, 5.8], "600 K": [0.0062, 0.062, 0.6, 4.8], "900 K": [0.0053, 0.046, 0.45, 4.1]}, "b": {"300 K": [0.019, 0.19, 1.7, 13], "600 K": [0.012, 0.12, 1.2, 10], "900 K": [0.011, 0.094, 0.93, 8.6]}, "c": {"300 K": [0.0093, 0.091, 0.75, null], "600 K": [0.0037, 0.037, 0.36, null], "900 K": [null, null, null, null]}}, "undoped_seebeck_coefficient_microvolt_per_K": {"600 K": -600, "900 K": -448}, "undoped_seebeck_coefficient_with_scattering_by_density_of_states_microvolt_per_K": {"600 K": -848, "900 K": -625}, "undoped_seebeck_coefficient_by_axis_microvolt_per_K": {"a": {"600 K": -488, "900 K": -398}, "b": {"600 K": -662, "900 K": -466}, "c": {"600 K": -508, "900 K": -458}}, "undoped_conductivity_over_relaxation_time_1e18_per_ohm_m_s": {"600 K": 5.5e-05, "900 K": 0.0052}, "undoped_conductivity_over_relaxation_time_by_axis_1e18_per_ohm_m_s": {"a": {"600 K": 3.8e-05, "900 K": 0.0038}, "b": {"600 K": 0.0001, "900 K": 0.0096}, "c": {"600 K": 2.3e-05, "900 K": 0.0023}}, "undoped_carriers_of_each_sign_per_cm3": {"600 K": 1700000000000000.0, "900 K": 2e+17}, "fermi_level_below_the_valence_band_top_eV": {"300 K": [-0.1, -0.04, 0.02, 0.11], "600 K": [-0.31, -0.19, -0.07, 0.06], "900 K": [-0.53, -0.36, -0.18, 0.01]}, "conductivity_mass_in_electron_masses": {"300 K": [2.0, 2.0, 2.4, 3.8], "600 K": [3.8, 3.9, 4.0, 4.7], "900 K": [5.2, 5.2, 5.2, 5.7]}, "seebeck_mass_in_electron_masses": {"300 K": [2.0, 2.0, 2.5, 5.1], "600 K": [3.8, 3.8, 3.9, 4.3], "900 K": [3.9, 3.9, 3.9, 3.9]}, "highest_power_factor_over_relaxation_time_1e10_W_per_m_K2_s": {"300 K": 13, "600 K": 21, "900 K": 24}, "doping_at_that_power_factor_per_cm3": {"300 K": 1e+21, "600 K": 1e+21, "900 K": 1e+21}, "seebeck_coefficient_at_that_power_factor_microvolt_per_K": {"300 K": 132, "600 K": 188, "900 K": 223}, "gap_of_these_bands_eV": 1.21}, "structure": {"cell": {"a": 5.992, "b": 10.04, "c": 14.326}, "sites": [["Ba", "4b", 0, 0.0014, 0.25], ["Ba", "8c", 0.0352, 0.3357, 0.396], ["Mo", "4a", 0.9272, 0, 0], ["Mo", "8c", 0.0476, 0.3251, 0.6452], ["O", "4b", 0, 0.5289, 0.25], ["O", "8c", 0.228, 0.2495, 0.7445], ["N", "8c", 0.0059, 0.1667, 0.581], ["N", "8c", 0.2416, 0.4214, 0.9179], ["N", "8c", 0.2457, 0.0904, 0.0817]], "relaxed_in": "r²SCAN", "starting_structure": "a guess, made by putting other elements into another crystal's structure, and relaxing or resizing it with learned potentials"}, "ground_state": {"method": "r²SCAN", "program": "dft", "energy_above_hull_meV_per_atom": 0, "magnetic_order": "none"}, "notes_on_the_results": {"notes": ["The undoped crystal's own electrons and holes change the coefficient by 10 μV/K or more up to 10¹⁸ per cm³ at 900 K, and the second set's often at heavier doping and lower temperature too. Those values hang on the gap, and on giving electrons and holes the same relaxation time. r²SCAN usually makes a gap too narrow. HSE06 gives these bands a gap of 1.85 eV.", "The bands have a gap of 1.21 eV, against a gap of 1.22 eV without spin–orbit coupling.", "The sums count the calculated bands' states within 1.2 eV of the band edges, with BoltzTraP2's limit on the Fermi function's argument (fd._FD_XMAX) set to 60. For the second set, our script finds the mean squared velocity at each energy in bins of 0.005 meV, on up to eight randomly shifted k-meshes.", "BoltzTraP2 interpolated the bands from 405 k-points that symmetry leaves distinct, and misses further points near the edges by about 2 meV. The crystal's lattice planes lie up to 14.3 Å apart, so each k-point near a band edge was put on a line of 16 across the zone, at right angles to those planes. As a check, the sums were repeated with lines of half as many, and with a Fourier series that is smoother from one line to the next, each time with other random shifts. That changes the given tables of Seebeck coefficients and conductivities by 5% or less, with a coefficient's size taken as at least 86 μV/K and at most 500. Any that it changes by over 5%, or doesn't give, is null, as is an axis's coefficient wherever its conductivity is. So is any mass or power factor that rests on one, or itself changes by over 10%, or whose best doping isn't settled.", "The undoped values hang on the gap, and the coefficient above all on the assumption that electrons and holes have the same relaxation time. At 600 K they hold only for a perfect crystal, since a real one's defects can outnumber so few carriers. At 300 K so few carriers cross the gap that they aren't given.", "The highest power factor is sought among the dopings of 10¹⁷ to 10²¹ per cm³ that give the coefficient the carriers' own sign, and leave the Fermi level within 0.5 eV of the gap. At 300, 600 and 900 K it is still rising at one of those limits."]}, "run_times": {"this_property": ["r²SCAN+SOC single point with band energies, 3 runs (30 atoms, 24 k-points): from 66 s (bands at 68 k-points) to 1.8 min (bands at 47 k-points) on 16 vCPUs, summing to 4.0 min.", "r²SCAN+SOC single point with band energies, 2 runs (30 atoms, 24 k-points, bands at 147 k-points): 9.2 to 11 min each on 16 vCPUs (Intel Xeon).", "BoltzTraP2, band interpolation and Boltzmann transport, 3 runs (30 atoms, 40 bands): from 30 s (220 irreducible k-points) to 50 s (405 irreducible k-points) on 4 vCPUs (AMD EPYC), summing to 2.1 min.", "Together these used 6.6 vCPU-hours."]}}